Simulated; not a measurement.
{"formula": "Sr5Se4S", "space_group": "I4/mmm", "property": "relaxed structure and formation energy", "method": {"name": "r²SCAN+rVV10", "program": "dft", "known_error": "On compounds with a large volume per atom in our tests, it missed measured formation enthalpies by 0.06 eV per atom and volumes by 1.7% on average. Its competing phases and elements may have used any of our builds. Put on one zero, their energies agreed within 0.13 meV per atom in nine of ten, but about one magnetic run in fifty ended in another state."}, "notes": ["A learned potential took the relaxation's first steps, and DFT finished it. No distortion of lower symmetry was looked for, except any that an order of spins or orbitals brings, so the crystal may be unstable against one.", "The hull is built from a list of measured and predicted phases of these elements, in the same method. Most of those were relaxed by a learned potential and then loosely by DFT, which in a few left the potential's cell as it was.", "A label such as Sr1 counts that element's sites, in the structure's order.", "The formation energy is relative to fcc Sr (ferromagnetic in r²SCAN+rVV10, unlike the real metal; the moments lower that metal by about 8 meV per Sr atom), trigonal Se and orthorhombic S₈.", "Our list of phases has no other structure of this formula, so none was compared.", "The gap in r²SCAN+rVV10 is typically 20 to 30% too narrow, by our tests."], "structure": {"cell": {"a": 4.384, "c": 30.978}, "sites": [["Sr", "2a", 0, 0, 0], ["Sr", "4e", 0, 0, 0.1998], ["Sr", "4e", 0, 0, 0.4022], ["Se", "4e", 0, 0, 0.0992], ["Se", "4e", 0, 0, 0.3008], ["S", "2b", 0, 0, 0.5]], "relaxed_in": "r²SCAN+rVV10", "before_relaxation": {"source": "a calculated one from the Alexandria database", "space_group": "I4/mmm", "cell": {"a": 4.426, "c": 31.266}, "sites": [["Sr", "2a", 0, 0, 0], ["Sr", "4e", 0, 0, 0.1998], ["Sr", "4e", 0, 0, 0.4025], ["Se", "4e", 0, 0, 0.0991], ["Se", "4e", 0, 0, 0.3008], ["S", "2b", 0, 0, 0.5]]}}, "values": {"formation_energy_eV_per_atom": -2.402, "energy_above_hull_meV_per_atom": 7, "cohesive_energy_eV_per_atom": 4.76, "band_gap_eV": 2.6, "gap_is_direct": false, "least_direct_gap_eV": 2.65, "density_g_per_cm3": 4.38, "volume_Å3_per_atom": 29.77, "magnetic_order": "none", "dimensions_of_bonding": 3, "is_polar": false, "nearest_neighbours_Å": {"Sr–S": 3.03, "Sr–Se": 3.07}, "neighbours": {"Sr1": "2 Se at 3.07 Å and 4 S at 3.10 Å [SrSe₂S₄ octahedron]", "Sr2": "6 Se (4 at 3.10, 1 at 3.12 and 1 at 3.13 Å) [SrSe₆ octahedron]", "Sr3": "1 S at 3.03 Å and 5 Se (4 at 3.10 and 1 at 3.14 Å) [SrSSe₅ octahedron]", "Se1": "6 Sr (1 at 3.07, 4 at 3.10 and 1 at 3.12 Å)", "Se2": "6 Sr (4 at 3.10, 1 at 3.13 and 1 at 3.14 Å)", "S": "6 Sr (2 at 3.03 and 4 at 3.10 Å)"}, "lowest_mixture_of_other_formulas": [{"formula": "SrSe", "space_group": "Fm-3m", "share_of_atoms": 0.8, "formation_energy_eV_per_atom": -2.388, "structure_is_from": "the Materials Project"}, {"formula": "SrS", "space_group": "Fm-3m", "share_of_atoms": 0.2, "formation_energy_eV_per_atom": -2.489, "structure_is_from": "the Materials Project"}], "energy_above_that_mixture_meV_per_atom": 7}, "notes_on_the_results": {"notes": ["Through its 2 Se and 4 S, Sr1 shares edges with 12 Sr, and corners with 6 Sr (Sr–Se/S–Sr 180°). Through its 6 Se, Sr2 shares edges with 12 Sr, and corners with 6 Sr (Sr–Se–Sr 179 to 180°). Through its 5 Se and 1 S, Sr3 shares edges with 12 Sr, and corners with 6 Sr (Sr–S/Se–Sr 178 to 180°).", "The relaxed crystal is itself among the listed phases, one from Alexandria.", "No moments survive from a start with parallel spins.", "The band gap is indirect, from Γ to the zone-boundary point k = (0, 0, 1). At their nearest, the two edges' k-points lie 0.20 Å⁻¹ apart. The least direct gap lies at a point near k = (0, 0, 0.67). Here k is in the reciprocal axes of the conventional cell."]}, "run_times": {"relaxation_and_ground_state": ["The learned potential PET-MAD, first guess at the structure, which DFT may not use (10 atoms): 11 s on 4 vCPUs (AMD EPYC).", "r²SCAN+rVV10 single point, 2 runs (10 atoms): 11 s (25 k-points, spin-polarised) and 14 s (144 k-points) on 4 vCPUs (AMD EPYC).", "r²SCAN+rVV10 relaxation (10 atoms, 25 k-points, 4 steps): 10 s on 4 vCPUs (AMD EPYC).", "r²SCAN+rVV10 single point with band energies, 2 runs (10 atoms, 49 k-points): 14 s (bands at 10 k-points) and 16 s (bands at 33 k-points) on 4 vCPUs (AMD EPYC).", "Together these used 5.1 vCPU-minutes."]}}